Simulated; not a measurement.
{"series": "Loss of Br from MH2Br2 as a radical, in the gas", "what_changes": "the central atom, M", "about": "These values are gathered from the members' own records, and the series may have further members that aren't given here. A pair of members is compared in the methods that have both. The methods disagree on it if two put it in opposite orders, each by more than any stated margin, and it's otherwise too close to tell if one is within that margin. Signs are counted likewise. A percentage is null where the mean size is within the margin. Agreement between methods doesn't show that they're right.", "quantities": [{"quantity": "the reaction's enthalpy at 298 K, in kJ/mol", "methods_and_checks": ["Single points, in Gaussian bases, on PBE0-D3(BJ) structures, with shared vibrational and spin–orbit terms. CCSD(T) is in a triple-zeta basis, with MP2's correction to quadruple zeta. A member may never have been made. The check that follows covers only the members that are marked as within it. On 36 measured main-group bond enthalpies (nearly all to H, halogens or alkyls, and none of them to Ga or In), ωB97M-V is off by a mean of 10 kJ/mol (3.1%), and passes the marks that were set beforehand."], "members": [{"member": "CH2Br2", "note": "It's within the check.", "ωB97M-V": 264.1, "PBE0-D3(BJ)": 266.3, "r²SCAN-D4": 256.3, "ωB97M(2)": 273.3, "CCSD(T)": 269.3}, {"member": "SiH2Br2", "note": "It's within the check.", "ωB97M-V": 380.7, "PBE0-D3(BJ)": 375.6, "r²SCAN-D4": 373.9, "ωB97M(2)": 387.2, "CCSD(T)": 382.7}, {"member": "GeH2Br2", "note": "It's within the check.", "ωB97M-V": 323.2, "PBE0-D3(BJ)": 331.3, "r²SCAN-D4": 329.1, "ωB97M(2)": 337.7, "CCSD(T)": 335.4}, {"member": "SnH2Br2", "note": "It's within the check.", "ωB97M-V": 315.1, "PBE0-D3(BJ)": 321.0, "r²SCAN-D4": 319.4, "ωB97M(2)": 327.4, "CCSD(T)": 323.8}], "agreement": {"margin": 4.0, "all methods": {"on_each_member's_sign": {"agree": 4, "disagree": 0}, "on_each_pair's_order": {"agree": 6, "disagree": 0}}, "PBE0-D3(BJ) against ωB97M-V": {"on_each_member's_sign": {"agree": 4, "disagree": 0}, "on_each_pair's_order": {"agree": 6, "disagree": 0}, "mean_difference": 2.78, "mean_absolute_difference_as_percent_of_the_mean_size": 1.7, "mean_absolute_difference_in_changes_between_members_as_percent_of_their_mean_size": 12.1}, "r²SCAN-D4 against ωB97M-V": {"on_each_member's_sign": {"agree": 4, "disagree": 0}, "on_each_pair's_order": {"agree": 6, "disagree": 0}, "mean_difference": -1.1, "mean_absolute_difference_as_percent_of_the_mean_size": 1.9, "mean_absolute_difference_in_changes_between_members_as_percent_of_their_mean_size": 14.6}, "ωB97M(2) against ωB97M-V": {"on_each_member's_sign": {"agree": 4, "disagree": 0}, "on_each_pair's_order": {"agree": 6, "disagree": 0}, "mean_difference": 10.6, "mean_absolute_difference_as_percent_of_the_mean_size": 3.3, "mean_absolute_difference_in_changes_between_members_as_percent_of_their_mean_size": 7.6}, "CCSD(T) against ωB97M-V": {"on_each_member's_sign": {"agree": 4, "disagree": 0}, "on_each_pair's_order": {"agree": 6, "disagree": 0}, "mean_difference": 7.02, "mean_absolute_difference_as_percent_of_the_mean_size": 2.2, "mean_absolute_difference_in_changes_between_members_as_percent_of_their_mean_size": 9.5}}}, {"quantity": "the length of the bond that breaks, in Å", "methods_and_checks": ["Relaxed in PBE0-D3(BJ), in the DFT code. On 33 measured gas-phase bond lengths, PBE0-D3(BJ) is off by a mean of 0.009 Å (0.5%), and passes the marks that were set beforehand."], "members": [{"member": "CH2Br2", "PBE0-D3(BJ)": 1.92}, {"member": "SiH2Br2", "PBE0-D3(BJ)": 2.205}, {"member": "GeH2Br2", "PBE0-D3(BJ)": 2.291}, {"member": "SnH2Br2", "PBE0-D3(BJ)": 2.466}]}]}